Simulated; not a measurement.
{"formula": "Cd4MnTe5", "space_group": "I-4", "property": "relaxed structure and formation energy", "method": {"name": "r²SCAN+rVV10", "program": "dft"}, "notes": ["A learned potential took the relaxation's first steps, and DFT finished it. No distortion of lower symmetry was looked for, except any that an order of spins or orbitals brings, so the crystal may be unstable against one.", "The values with spin–orbit coupling rest on a further run, with no atom moved and the spins started along c. All the others leave it out.", "The hull is built from a list of measured and predicted phases of these elements, in the same method. Most of those were relaxed by a learned potential and then loosely by DFT, which in a few left the potential's cell as it was.", "In our tests the cohesive energies of 22 transition metals missed by 0.4 eV per atom on average, and a compound carries its elements' errors in proportion.", "A label such as Te1 counts that element's sites, in the structure's order.", "The formation energy is relative to hcp Cd, antiferromagnetic δ-Mn (lower in r²SCAN+rVV10 than its usual form) and trigonal Te.", "Our list of phases has no other structure of this formula, so none was compared.", "The relaxed crystal is itself among the listed phases, one from the Materials Project.", "Its gap is called direct or indirect in the zone of the magnetic cell, which is twice as large as the crystal's primitive cell and folds its bands.", "Without a U, the gap in r²SCAN+rVV10 of a compound with moments on an open d shell can be several times too narrow.", "With spin–orbit coupling a gap in r²SCAN+rVV10 is usually too narrow, so it needn't be nearer the real one than the gap without.", "r²SCAN+rVV10 can choose the wrong magnetic order, or give one to a crystal that really has none."], "caution": "Some of these results are doubtful; see the notes after them.", "values": {"formation_energy_eV_per_atom": -0.519, "energy_above_hull_meV_per_atom": 7, "cohesive_energy_eV_per_atom": 2.65, "band_gap_eV": 1.5, "gap_is_direct": true, "least_direct_gap_eV": 1.5, "density_g_per_cm3": 5.6, "volume_Å3_per_atom": 33.86, "magnetic_order": "antiferromagnetic", "kind_of_order_is_decided_in_this_method": true, "net_moment_μB_per_formula_unit": 0.0, "formation_energy_with_spin_orbit_eV_per_atom": -0.511, "band_gap_with_spin_orbit_eV": 1.28, "dimensions_of_bonding": 3, "is_polar": false, "nearest_neighbours_Å": {"Mn–Te": 2.72, "Cd–Te": 2.82}, "neighbours": {"Cd": "4 Te at 2.82 Å [CdTe₄ tetrahedron]", "Mn": "4 Te at 2.72 Å [MnTe₄ tetrahedron]", "Te1": "4 Cd at 2.82 Å", "Te2": "1 Mn at 2.72 Å and 3 Cd at 2.82 Å"}, "lowest_mixture_of_other_formulas": [{"formula": "CdTe", "space_group": "F-43m", "share_of_atoms": 0.8, "formation_energy_eV_per_atom": -0.517, "structure_is_from": "the Materials Project"}, {"formula": "MnTe", "space_group": "P4/nmm", "share_of_atoms": 0.2, "formation_energy_eV_per_atom": -0.568, "structure_is_from": "our own calculations"}], "energy_above_that_mixture_meV_per_atom": 7}, "measured": ["Measured on Cd0.8Mn0.2Te (alloy, F-43m): band gap 1.9 eV (0 K, band-edge photoluminescence).", "Measured on MnCd4Te5 (alloy, F-43m): band gap 1.72 eV (UV-visible-NIR absorption edge)."], "structure": {"cell": {"a": 10.23, "c": 6.471}, "sites": [["Cd", "8g", 0.1003, 0.2981, 0.5006], ["Mn", "2a", 0, 0, 0], ["Te", "2c", 0, 0.5, 0.25], ["Te", "8g", 0.0969, 0.8051, 0.7582]], "relaxed_in": "r²SCAN+rVV10", "before_relaxation": {"source": "a calculated one from the Materials Project", "space_group": "I-4", "cell": {"a": 10.298, "c": 6.513}, "sites": [["Cd", "8g", 0.1007, 0.2982, 0.5016], ["Mn", "2a", 0, 0, 0], ["Te", "2c", 0, 0.5, 0.25], ["Te", "8g", 0.097, 0.8054, 0.7579]]}}, "notes_on_the_results": {"notes": ["Through its 4 Te, Cd shares corners with 9 Cd (Cd–Te–Cd 107 to 110°) and 3 Mn. Through its 4 Te, Mn shares corners with 12 Cd.", "The MnTe in the mixture lies 12 meV per atom below its usual form, which is in space group P6_3/mmc (COD 1537607).", "Its band edges weren't searched for again with spin–orbit coupling, so its gap with that may be too wide."], "on_the_method": {"known_error": "On compounds with a large volume per atom in our tests, it missed measured formation enthalpies by 0.06 eV per atom and volumes by 1.7% on average. Its competing phases and elements may have used any of our builds. Put on one zero, their energies agreed within 0.13 meV per atom in nine of ten, but about one magnetic run in fifty ended in another state."}}, "run_times": {"relaxation_and_ground_state": ["r²SCAN+rVV10 single point, 2 runs (spin-polarised): 17 s (10 atoms, 32 k-points) and 77 s (20 atoms, 54 k-points) on 4 vCPUs (Intel Xeon).", "r²SCAN+rVV10 single point (10 atoms, 108 k-points, spin-polarised): 10 s on 16 vCPUs (AMD EPYC 9R45).", "r²SCAN+rVV10 relaxation (10 atoms, 32 k-points, spin-polarised, 5 steps): 1.8 min on 4 vCPUs (AMD EPYC 7R43).", "r²SCAN+rVV10 single point, 2 runs (20 atoms, 16 k-points, spin-polarised, light settings): 11 to 12 s each on 16 vCPUs (AMD EPYC).", "r²SCAN+rVV10 single point, 2 runs (spin-polarised, light settings): 13 s (10 atoms, 32 k-points) and 20 s (20 atoms, 16 k-points) on 4 vCPUs (Intel Xeon).", "r²SCAN+rVV10 single point with band energies (20 atoms, 54 k-points, bands at 33 k-points, spin-polarised): 40 s on 16 vCPUs (AMD EPYC).", "r²SCAN+rVV10 single point with band energies, 2 runs (20 atoms, spin-polarised): 65 s (54 k-points, bands at 3 k-points) and 69 s (8 k-points, bands at 10 k-points) on 4 vCPUs (Intel Xeon).", "r²SCAN+rVV10+SOC single point with band energies (20 atoms, 8 k-points, bands at 10 k-points): 17 s on one H100 GPU.", "Together these used 44 vCPU-minutes and 17 s of an H100."]}}